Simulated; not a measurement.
{"formula": "LaGdO2Br2", "space_group": "P4mm", "property": "effective masses", "method": {"name": "r²SCAN+rVV10 without spin–orbit coupling or phonons, as the bare bands' conductivity masses, averaged over each edge's carriers at 300 K", "program": "The DFT code and BoltzTraP2 26.3.1"}, "notes": ["A carrier's mass is the harmonic mean over directions.", "The distance to the next band is the least at one k-point, among the states within 0.1 eV of the edge.", "Spin–orbit coupling on its heavy atoms can change the masses markedly.", "The moments are held in their order, which a real crystal may have lost at 300 K. Another order, even of nearly the same energy, can halve or double a heavy mass.", "The remaining notes are on the crystal's structure and ground state.", "The gap in r²SCAN+rVV10 is typically 20 to 30% too narrow, by our tests.", "r²SCAN+rVV10 can choose the wrong magnetic order, or give one to a crystal that really has none."], "caution": "Some of these results are doubtful; see the notes after them.", "structure": {"cell": {"a": 4.017, "c": 7.664}, "sites": [["La", "1a", 0, 0, 0], ["Gd", "1b", 0.5, 0.5, 0.3076], ["O", "2c", 0.5, 0, 0.1641], ["Br", "1a", 0, 0, 0.5103], ["Br", "1b", 0.5, 0.5, 0.8005]], "relaxed_in": "r²SCAN+rVV10", "starting_structure": "a calculated one from the Materials Project"}, "values": {"electron_mass_mₑ": 46, "electron_masses_by_direction_mₑ": {"in the ab plane": 46, "along c": 47}, "electron_density_of_states_mass_mₑ": 17, "effective_density_of_conduction_states_at_300_K_per_cm3": 1.8e+21, "distance_to_the_next_conduction_band_of_its_spin_eV": 0.0, "hole_mass_mₑ": 1.8, "hole_masses_by_direction_mₑ": {"in the ab plane": 2.1, "along c": 1.3}, "hole_density_of_states_mass_mₑ": 5.3, "effective_density_of_valence_states_at_300_K_per_cm3": 3.1e+20, "distance_to_the_next_valence_band_of_its_spin_eV": 0.0}, "ground_state": {"method": "r²SCAN+rVV10", "program": "dft", "energy_above_hull_meV_per_atom": 18, "magnetic_order": "antiferromagnetic"}, "notes_on_the_results": {"notes": ["Two bands of one spin meet at the valence top, to within 5 meV.", "The conduction bottom is probably gadolinium's empty 4f level, as it chiefly was in 161 of the 162 similar crystals with such heavy electrons whose edges we analysed. The electrons' masses then depend strongly on where that level falls, and in one repeat a second code's was nearly three times as heavy.", "The magnetic cell is twice as large as the crystal's primitive cell. That folds the bands, so the next band can be the same one, brought from another wavevector.", "The remaining notes are on the crystal's structure and ground state.", "The crystal's strongest bonds, judged by their lengths, formed layers before its relaxation, and now form a three-dimensional network."], "on_the_method": {"known_error": "We have no test on magnets or on bands as narrow as its electrons', whose masses depend strongly on the functional, and whose real carriers often hop as small polarons."}}, "run_times": {"this_property": ["r²SCAN+rVV10 single point with band energies, 6 runs (12 atoms, 150 k-points, spin-polarised): from 21 s (bands at 30 k-points) to 91 s (bands at 320 k-points) on 16 vCPUs (Intel Xeon), summing to 5.0 min.", "BoltzTraP2, band interpolation and Boltzmann transport (12 atoms, 30 bands, 479 irreducible k-points): 15 s on 4 vCPUs (AMD EPYC).", "Together these used 82 vCPU-minutes."]}}